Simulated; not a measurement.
{"formula": "LaYGa", "space_group": "Pnma", "property": "electric field gradients and quadrupole couplings", "method": {"name": "r²SCAN", "program": "dft", "known_error": "In our tests on 74 crystals, none a known magnet or with a U, 83 quadrupole couplings lay typically 10% from the measured ones, but small ones can be far off, and in four salts with nearly degenerate d orbitals Fe's Mössbauer splittings were mostly 1.6 to 3 times too large."}, "notes": ["The gradients are for atoms at rest. Vzz is the tensor's principal value of largest size. A coupling is the size of eQVzz/h, for the isotope's tabulated quadrupole moment Q (Stone, IAEA, INDC(NDS)-0833, 2021).", "The gradients are those of the magnetic state, whose order, uneven filling of the orbitals or slight distortion can give a site a gradient or an asymmetry that the structure's symmetry forbids. Where it makes a site's atoms differ, the largest is given. An NQR line leaves out the hyperfine field of that order, which would split it.", "The remaining notes are on the crystal's structure and ground state.", "r²SCAN can give a metal moments that are too large, or that the real one lacks, and can choose the wrong order."], "caution": "Some of these results are doubtful; see the notes after them.", "structure": {"cell": {"a": 8.292, "b": 4.788, "c": 8.801}, "sites": [["La", "4c", 0.0239, 0.25, 0.1649], ["Y", "4c", 0.1442, 0.25, 0.5755], ["Ga", "4c", 0.2806, 0.25, 0.887]], "relaxed_in": "r²SCAN", "starting_structure": "a guess, made by putting other elements into another crystal's structure, and relaxing or resizing it with learned potentials"}, "values": {"sites": {"La": {"Vzz_1e21_V_per_m2": 9.01, "asymmetry": 0.63, "isotope": "139La", "quadrupole_coupling_size_MHz": 44.9, "highest_NQR_line_MHz": 9.21}, "Y": {"Vzz_1e21_V_per_m2": 2.47, "asymmetry": 0.66}, "Ga": {"Vzz_1e21_V_per_m2": 1.05, "asymmetry": 0.02, "Vzz_axis": "towards a neighbouring Y", "isotope": "69Ga", "quadrupole_coupling_size_MHz": 4.34, "highest_NQR_line_MHz": 2.17}}}, "ground_state": {"method": "r²SCAN", "program": "dft", "energy_above_hull_meV_per_atom": 2, "magnetic_order": "ferromagnetic"}, "notes_on_the_results": {"notes": ["Among the atoms of Ga, Vzz lies along 2 different directions.", "By Löwdin's projections, Ga's p orbital along the axis of Vzz holds 0.91 electrons, and the two across it 0.90 each on average. These counts move charge from anions to cations, so they compare only between sites with like neighbours, and to about 0.03 electron. In our tests an imbalance of under 0.2 electron followed the gradient poorly.", "At La and Y, a coarser mesh of k-points may change the gradient by up to a quarter, or by 0.04 × 10²¹ V/m² where it is small."]}, "run_times": {"this_property": ["r²SCAN single point with electric field gradients, 2 runs (12 atoms, spin-polarised): 65 s (270 k-points) and 74 s (528 k-points) on 16 vCPUs (AMD EPYC).", "r²SCAN single point (12 atoms, 270 k-points, spin-polarised): 72 s on 16 vCPUs (AMD EPYC).", "Together these used 56 vCPU-minutes."]}}